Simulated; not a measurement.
{"formula": "CF4", "space_group": "C2/c", "property": "spin–orbit splittings at the band edges", "method": {"name": "r²SCAN with spin–orbit coupling", "program": "dft", "known_error": "In our tests on 11 semiconductors with no atom heavier than tellurium, r²SCAN's split-off energies were typically 5% under the measured ones (in Carrier and Wei, arXiv:cond-mat/0403409), while its gaps are usually too narrow, and its spin splittings have had only one test against measurement (Sakano et al., arXiv:1205.3005)."}, "notes": ["The bands, and so the gap, were made self-consistent with spin–orbit coupling, with no atom moved.", "The crystal has an inversion, which with time reversal keeps every level twofold, so no band's spins are split.", "Coordinates of k are in the reciprocal axes of the conventional cell.", "The remaining notes are on the crystal's structure and ground state.", "In a crystal of molecules, the gap in r²SCAN+rVV10 was typically 35 to 45% narrower than by G₀W₀ in our tests."], "structure": {"cell": {"a": 8.211, "b": 4.12, "c": 8.208, "beta": 121.02}, "sites": [["C", "4e", 0, 0.06, 0.25], ["F", "8f", 0.0376, 0.2458, 0.3971], ["F", "8f", 0.149, 0.1254, 0.7948]], "relaxed_in": "r²SCAN+rVV10", "starting_structure": "a calculated one from the Materials Project"}, "values": {"r²SCAN_gap_without_the_coupling_eV": 10.61, "r²SCAN_gap_with_the_coupling_eV": 10.61, "valence_top_at": "near k = (0.46, 0.54, −0.17)", "conduction_bottom_at": "Γ", "valence_spin_splitting_meV": 0, "valence_spin_splitting_coefficient_α_eV_Å": 0, "conduction_spin_splitting_meV": 0, "conduction_spin_splitting_coefficient_α_eV_Å": 0}, "ground_state": {"method": "r²SCAN+rVV10", "program": "dft", "energy_above_hull_meV_per_atom": 0, "magnetic_order": "none"}, "notes_on_the_results": {"notes": ["Without the coupling, neither edge is a threefold level that lies clear of the other bands, so no split-off energy is given."]}, "run_times": {"this_property": ["r²SCAN single point, 2 runs (10 atoms): 8 s (81 k-points) and 16 s (324 k-points) on 4 vCPUs (Intel Xeon).", "r²SCAN single point with band energies, 2 runs (10 atoms, 81 k-points): 9 s (bands at 20 k-points) and 29 s (bands at 155 k-points) on 4 vCPUs (Intel Xeon).", "r²SCAN+SOC single point with band energies (10 atoms, 81 k-points, with a search for the band edges over many further k-points): 14 s on 16 vCPUs (Intel Xeon).", "Together these used 7.9 vCPU-minutes."]}}